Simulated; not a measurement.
{"formula": "Cs3NaU2S6", "space_group": "C2/m", "property": "band gap", "method": {"name": "HSE06, without phonons or spin–orbit coupling", "program": "dft", "known_error": "We have no test on such magnets, and in our tests on four magnetic dioxides of actinides HSE06 missed the measured gap by 0.3 eV on average."}, "notes": ["HSE06 with spin–orbit coupling isn't set up here for magnets.", "Spin–orbit coupling, which is left out, splits a partly filled f shell, and may change this gap markedly.", "Coordinates of k are in the reciprocal axes of the conventional cell.", "The remaining notes are on the crystal's structure and ground state.", "A partly filled 5f shell has several states in r²SCAN, and a calculation can end in one that is up to 0.1 eV per atom above the lowest, with another gap and another ranking of the magnetic orders.", "The ground state's moments on uranium are the spins alone, without the orbital moments that spin–orbit coupling brings. The real moments on uranium, and their order, may be quite different, or they may vanish.", "r²SCAN puts the filled 5f levels of uranium too high and the empty ones too low, which can close a gap, and then makes its magnetic order unreliable.", "The ground state's two gaps alone don't show whether spin–orbit coupling has inverted the bands.", "r²SCAN+rVV10 can give a metal moments that are too large, or that the real one lacks, and can choose the wrong order."], "caution": "Some of these results are doubtful; see the notes after them.", "structure": {"cell": {"a": 7.146, "b": 12.382, "c": 8.334, "beta": 106.41}, "sites": [["Cs", "2a", 0, 0, 0], ["Cs", "4g", 0, 0.3439, 0], ["Na", "2d", 0, 0.5, 0.5], ["U", "4h", 0, 0.1672, 0.5], ["S", "4i", 0.2017, 0, 0.6804], ["S", "8j", 0.2427, 0.3191, 0.6865]], "relaxed_in": "r²SCAN+rVV10", "starting_structure": "a calculated one from the Alexandria database"}, "values": {"band_gap_eV": 2.39, "gap_type": "direct", "valence_top_at": "zone-boundary point k = (0, 1, 0)", "conduction_bottom_at": "zone-boundary point k = (0, 1, 0)", "least_direct_gap_eV": 2.39, "band_gap_with_spin_orbit_eV": null}, "ground_state": {"method": "r²SCAN+rVV10", "program": "dft", "energy_above_hull_meV_per_atom": 0, "band_gap_eV": 0.0, "band_gap_with_spin_orbit_eV": 0.14, "magnetic_order": "ferromagnetic", "kind_of_order_is_decided_in_this_method": false}, "notes_on_the_results": {"notes": ["Both edges belong to the majority spin.", "The conduction bands are as low at the zone-boundary point k = (0.5, 0.5, −0.5), to within 0.01 eV.", "HSE06's state is the lower of two that were found with the d or f orbitals filled differently, by 53 meV per atom.", "The structure was relaxed as a metal's, since r²SCAN+rVV10 leaves it no gap.", "The remaining notes are on the crystal's structure and ground state.", "The magnetic order is undecided, since the states that were compared may fill their orbitals differently.", "The ground state's bands, in r²SCAN+rVV10, touch or overlap only slightly, and that functional can close a real gap."]}, "run_times": {"this_property": ["HSE06 single point with band energies (12 atoms, 48 k-points, bands at 8 k-points, spin-polarised): 8.9 min on 16 vCPUs (Intel Xeon).", "HSE06 single point with band energies (12 atoms, 48 k-points, bands at 8 k-points, spin-polarised): 14 min on 32 vCPUs (AMD EPYC).", "PBEsol+U single point, 2 runs (12 atoms, 8 k-points, spin-polarised): 9 to 59 s each on 4 vCPUs (AMD EPYC).", "PBEsol+U search for the lowest filling of the orbitals (12 atoms, 8 k-points, spin-polarised, light settings): 2.3 min on 4 vCPUs (AMD EPYC).", "Together these used 10 vCPU-hours."]}}